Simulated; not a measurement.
{"formula": "CsKGeSe2S", "space_group": "C2/m", "property": "orbital make-up of the electronic states", "method": {"name": "r²SCAN+rVV10, with Löwdin's projections of the states", "program": "our DFT code", "known_error": "In our tests on 61 crystals, our DFT code and VASP agreed within 0.05 eV on a centre and 1 point on a share nine times in ten, but another choice of orbitals often changes a share by 10 to 60% of itself, and typically moves a centre by 0.1 eV, or by 0.3 for an early metal's d and 0.7 for a metal's p."}, "notes": ["Our DFT code projects the states on free atoms' orbitals, made orthogonal by Löwdin's method, and our own script averages over energy, so counts and shares are approximate.", "A shell's centre is the mean energy of the middle 80% of its filled states, over all its element's atoms, and its marks are the means around their 10% and 90% points. Its count includes its share of the bonds, so a formally empty shell has one too.", "Energies are from the valence-band top, and states are counted down to −17 eV. A shell may have gaps between its marks, so its centre is a mean and needn't be a level. Weight in a distant band can pull a mark far out, and the centre too.", "The shares of the highest filled and the lowest empty state are means over any states that are degenerate with them. Those within 0.3 eV can differ, since a flatter band nearby can outweigh that state.", "The rest of the states lies in shells that aren't named, such as most elements' outer s, or in no orbital, as between the atoms. Most metals' empty p shells aren't projected on, so their neighbours' counts and shares take in part of that weight.", "The empty d shell of Cs isn't projected on, so the other atoms' shares take in part of that weight.", "These states are calculated without spin–orbit coupling, which would split Cs 5p and Se 4p.", "The remaining notes are on the crystal's structure and ground state.", "The gap in r²SCAN+rVV10 is typically 20 to 30% too narrow, by our tests."], "values": {"filled_shells": {"Cs 5p": {"electrons_per_atom": 6.0, "centre_eV": -7.62, "lower_mark_eV": -7.8, "upper_mark_eV": -7.3}, "K 3p": {"electrons_per_atom": 6.0, "centre_eV": -13.08, "lower_mark_eV": -13.2, "upper_mark_eV": -12.9}, "Ge 4s": {"electrons_per_atom": 1.2, "centre_eV": -9.36, "lower_mark_eV": -14.2, "upper_mark_eV": -6.3}, "Ge 4p": {"electrons_per_atom": 2.2, "centre_eV": null, "lower_mark_eV": null, "upper_mark_eV": -2.3}, "Se 4p": {"electrons_per_atom": 4.9, "centre_eV": -1.02, "lower_mark_eV": -3.8, "upper_mark_eV": -0.2}, "S 3p": {"electrons_per_atom": 4.7, "centre_eV": -2.43, "lower_mark_eV": -5.6, "upper_mark_eV": -0.6}}, "shares_within_0.3_eV_of_the_valence_band_top_percent": {"Se 4p": 87, "S 3p": 9, "the rest": 3}, "shares_within_0.3_eV_of_the_conduction_band_bottom_percent": {"Ge 4s": 29, "S 3p": 26, "Se 4p": 20, "Ge 4p": 8, "the rest": 17}, "shares_of_the_highest_filled_state_percent": {"Se 4p": 85, "S 3p": 12, "Ge 4p": 1, "the rest": 2}, "shares_of_the_lowest_empty_state_percent": {"Ge 4s": 29, "S 3p": 26, "Se 4p": 15, "Ge 4p": 9, "the rest": 21}}, "structure": {"cell": {"a": 13.988, "b": 7.047, "c": 10.175, "beta": 128.3}, "sites": [["Cs", "4i", 0.2077, 0, 0.8279], ["K", "4i", 0.4171, 0, 0.6437], ["Ge", "4i", 0.1211, 0, 0.1871], ["Se", "4i", 0.1164, 0, 0.4081], ["Se", "4i", 0.311, 0, 0.2542], ["S", "4g", 0, 0.2389, 0]], "relaxed_in": "r²SCAN+rVV10", "starting_structure": "a calculated one from the Open Quantum Materials Database"}, "ground_state": {"method": "r²SCAN+rVV10", "program": "our DFT code", "energy_above_hull_meV_per_atom": 5, "magnetic_order": "none"}, "notes_on_the_results": {"notes": ["Part of Ge 4p lies far down, among the s bands, which pull its lower mark down to −12.3 eV, and can pull its centre too, which comes out at −5.49 eV, so neither is given as a value.", "The highest energy at which Cs 5p holds most of the states is −7.45 eV, with no empty range between that and the next filled states. The highest energy at which K 3p holds most of the states is −13.00 eV, and the next band begins 0.50 eV above that."]}, "run_times": {"this_property": ["Our DFT code, r²SCAN+rVV10 single point with density of states (12 atoms, 5×5×5 k-mesh, 10×10×10 k-mesh for the density of states): 37 s on 16 vCPUs (AMD EPYC)."]}}